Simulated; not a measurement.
{"formula": "Ca2FePt4Ge3", "space_group": "P-4m2", "property": "magnetic moments under pressure", "method": {"name": "r²SCAN, from cells of slightly less and more volume with the shape and atoms relaxed, at 0 K", "program": "dft", "known_error": "In our tests of r²SCAN on three strongly magnetic metals, the net moment's fall with pressure was within 12% of the measured one in two of them, but three times too small in YFe₂, and in 29 crystals whose d ln m/d ln V was 1 or more, another meta-GGA found no magnetic order in half, and typically differed by a factor of two in the rest."}, "notes": ["The values leave out spin–orbit coupling.", "The remaining notes are on the crystal's structure and ground state.", "r²SCAN puts the magnetic metals Cr, Fe and Co too low in energy beside many of their compounds, so one that has been made can seem unstable, most of all where that element is among its competing phases.", "r²SCAN can give a metal moments that are too large, or that the real one lacks, and can choose the wrong order."], "caution": "Some of these results are doubtful; see the notes after them.", "structure": {"cell": {"a": 4.181, "c": 10.501}, "sites": [["Ca", "2g", 0, 0.5, 0.2469], ["Fe", "1a", 0, 0, 0], ["Pt", "1c", 0.5, 0.5, 0.5], ["Pt", "1d", 0, 0, 0.5], ["Pt", "2g", 0, 0.5, 0.867], ["Ge", "1b", 0.5, 0.5, 0], ["Ge", "2g", 0, 0.5, 0.6368]], "relaxed_in": "r²SCAN", "starting_structure": "a calculated one from the Alexandria database"}, "values": {"log_moment_slope_with_log_volume": null, "hydrostatic_bulk_modulus_GPa": 101}, "ground_state": {"method": "r²SCAN", "program": "dft", "energy_above_hull_meV_per_atom": 32, "magnetic_order": "ferromagnetic", "kind_of_order_is_decided_in_this_method": false}, "notes_on_the_results": {"notes": ["With 2% less and more volume (steps of 0.02 in ln V), and the shape and atoms relaxed, in the same magnetic order, the pressure changes by +2.26 and −1.78 GPa, which is a bulk modulus of 101 GPa. Each 1% of volume changes a by 0.71% and c by −0.42%.", "The integral of the spin density's size, which is 0.43 μB per atom, changes by −0.38% when squeezed and by −1.22% when stretched. Those make no single slope, as where the spin state changes. The squeezed side alone gives a d ln m/d ln V of 0.19 and the stretched side −0.61, and neither counts as a result.", "Its elastic constants didn't settle whether the structure is mechanically stable, and these results are for it with its symmetry kept.", "The remaining notes are on the crystal's structure and ground state.", "The magnetic order is undecided, since the lowest states are too close to rank with confidence."]}, "run_times": {"this_property": ["r²SCAN relaxation in a fixed cell, 7 runs (10 atoms, 486 k-points, spin-polarised): from 21 s (2 steps) to 78 s (3 steps) on 16 vCPUs, summing to 6.0 min."]}}